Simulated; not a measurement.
{"formula": "Na2CuScF7", "space_group": "Pnma", "property": "Bader charges", "method": {"name": "r²SCAN+U (U = 3 eV on Cu), with Bader's analysis of the density", "program": "our DFT code", "known_error": "In our tests on over 100 crystals, our DFT code's and VASP's mean charges of an element differed by 0.01 e in the median, and by about 0.3 e at most, in perchlorates, where our DFT code's match a calculation with all the electrons."}, "notes": ["Sites are numbered by element in the order of the structure's list, and are given only where an element's atoms differ by 0.05 e or more.", "A Bader charge is not an oxidation state: in a salt it's usually smaller, and in an alloy it also counts how the atoms share the space.", "Our own script averages the atoms' charges, and gives any maximum of the density on a bond between two like atoms of a non-metal or metalloid to those atoms.", "The remaining notes are on the crystal's structure and ground state.", "In our tests on five chlorides and bromides, the gap in r²SCAN with a U was up to 1.5 eV too narrow. We have tested no fluoride, whose gap may be several eV too narrow.", "r²SCAN+U can choose the wrong magnetic order, or give one to a crystal that really has none."], "caution": "The crystal's structure or ground state is in some doubt; see the notes after the results.", "values": {"mean_charges_e": {"Na": 0.91, "Cu": 1.46, "Sc": 2.26, "F": -0.79}, "charges_of_unlike_sites_e": {"F1": -0.77, "F2": -0.82, "F3": -0.81, "F4": -0.8, "F5": -0.77}, "mean_basin_volumes_Å3": {"Na": 8.4, "Cu": 9.1, "Sc": 8.2, "F": 14.7}}, "structure": {"cell": {"a": 10.165, "b": 7.23, "c": 7.484}, "sites": [["Na", "4a", 0, 0, 0], ["Na", "4c", 0.2399, 0.25, 0.2769], ["Cu", "4b", 0, 0, 0.5], ["Sc", "4c", 0.2225, 0.25, 0.7503], ["F", "4c", 0.082, 0.25, 0.5106], ["F", "4c", 0.1431, 0.25, 0.0019], ["F", "4c", 0.3457, 0.25, 0.5421], ["F", "8d", 0.1246, -0.0004, 0.7342], ["F", "8d", 0.1395, 0.5594, 0.3454]], "relaxed_in": "r²SCAN+U (U = 3 eV on Cu)", "starting_structure": "a measured one from the Crystallography Open Database"}, "ground_state": {"method": "r²SCAN+U", "program": "our DFT code", "energy_above_hull_meV_per_atom": 10, "magnetic_order": "antiferromagnetic"}, "notes_on_the_results": {"notes": ["The remaining notes are on the crystal's structure and ground state.", "The crystal's relaxation moved far from the starting structure.", "Its volume ends 6% smaller than in the measured structure from which it began, which is beyond the usual error."]}, "run_times": {"this_property": ["Our DFT code, r²SCAN+U single point with Bader charges (44 atoms, 72 k-points, spin-polarised): 1.8 min on 16 vCPUs (AMD EPYC)."]}}